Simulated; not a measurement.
{"formula": "Ni2TaAl", "space_group": "Fm-3m", "property": "relaxed structure and ground state", "method": {"name": "r²SCAN0", "program": "dft", "in_general": "The crystal is relaxed with density functional theory in a plane-wave PAW code, using r²SCAN0, a hybrid of r²SCAN with a quarter of exact exchange, with spin. DFT starts from a learned potential's guess (PET-MAD or PET-OMat) where that lies near the starting structure, and from the starting structure too where the guess goes far. A few collinear magnetic orders are tried wherever a moment survives, and the relaxation keeps the starting symmetry unless such an order lowers it. All this is at 0 K, for perfectly ordered crystals, without zero-point energy, spin–orbit coupling, a Hubbard U or long-range dispersion forces. Here r²SCAN relaxes each crystal first and searches its magnetic orders. r²SCAN0 then relaxes it again on a coarser k-mesh, and its energy is corrected to the usual mesh by the change that r²SCAN shows between the two. In HSE06, where we tested it, that leaves an error of about 2 meV per atom in an insulator, and up to 20 in a metal. Where both functionals give a crystal no moments and a gap of over 0.15 eV, and r²SCAN shows that the coarser mesh displaces its structure, that is corrected in the same way.", "caveats": ["Elemental Ni's magnetic order and energy are in doubt, since its d orbitals have several states. In our tests in HSE06, a ferromagnet of lower symmetry lay 0.05 eV per atom below the cubic one that was compared."]}, "notes": ["r²SCAN0 began from r²SCAN's result, and ran on a coarser k-mesh. Its energy is corrected to the usual mesh by the change that r²SCAN shows between the two, which in a metal leaves it uncertain by 5 to 20 meV per atom.", "Elemental Ni's magnetic order and energy are in doubt, since its d orbitals have several states. In our tests in HSE06, a ferromagnet of lower symmetry lay 0.05 eV per atom below the cubic one that was compared."], "values": {"volume_Å3_per_atom": 12.86, "density_g_per_cm3": 10.5, "formation_energy_eV_per_atom": -0.428, "band_gap_eV": 0.0, "magnetic_order": "none"}, "structure": {"cell": {"a": 5.903}, "sites": [["Ni", "8c", 0.25, 0.25, 0.25], ["Ta", "4a", 0, 0, 0], ["Al", "4b", 0.5, 0.5, 0.5]], "relaxed_in": "r²SCAN0", "starting_structure": "a calculated one from the Materials Project", "before_relaxation": {"space_group": "Fm-3m", "cell": {"a": 5.935}, "sites": [["Ni", "8c", 0.25, 0.25, 0.25], ["Ta", "4a", 0, 0, 0], ["Al", "4b", 0.5, 0.5, 0.5]]}}, "notes_on_the_results": {"notes": ["Relaxed Ni₂TaAl: space group Fm-3m, 4 atoms in the primitive cell, 12.86 Å³ per atom, 10.50 g/cm³", "Neighbours: Ni has 4 Ta at 2.56 Å, 4 Al at 2.56 Å and 6 Ni at 2.95 Å. Ta has 8 Ni at 2.56 Å and 6 Al at 2.95 Å. Al has 8 Ni at 2.56 Å and 6 Ta at 2.95 Å.", "Formation energy: −0.428 eV per atom, from fcc Ni (space group Fm-3m, antiferromagnetic in the lowest state that our search found in r²SCAN0, unlike the real metal), bcc Ta (space group Im-3m) and fcc Al (space group Fm-3m).", "Magnetism: no moments. No lower state with moments came from a search in r²SCAN, or from a start with high spins in r²SCAN0.", "r²SCAN had relaxed the crystal to 13.07 Å³ per atom.", "Band gap (r²SCAN0): none, so it is a metal."]}, "run_times": {"this_calculation": ["r²SCAN single point, 13 runs: from 3 s (4 atoms, 9×9×9 k-mesh, light settings) to 11 s (4 atoms, 432 k-points) on 4 vCPUs, summing to 76 s.", "r²SCAN relaxation, 2 runs (4 atoms, 5 steps): 10 s (9×9×9 k-mesh) and 11 s (16×16×16 k-mesh) on 4 vCPUs.", "r²SCAN0 single point, 3 runs (4 atoms, 432 k-points): from 15 s to 53 s (spin-polarised) on 16 vCPUs (AMD EPYC), summing to 1.7 min.", "r²SCAN0 relaxation (4 atoms, 432 k-points, 4 steps): 45 s on 16 vCPUs (AMD EPYC).", "Together these used 46 vCPU-minutes."]}}